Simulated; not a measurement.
{"formula": "Ni3Pd3S8", "space_group": "R-3m", "property": "Bader charges", "method": {"name": "r²SCAN, with Bader's analysis of the density", "program": "our DFT code", "known_error": "In our tests on over 100 crystals, our DFT code's and VASP's mean charges of an element differed by 0.01 e in the median, and by about 0.3 e at most, in perchlorates, where our DFT code's match a calculation with all the electrons."}, "notes": ["Sites are numbered by element in the order of the structure's list, and are given only where an element's atoms differ by 0.05 e or more.", "A Bader charge is not an oxidation state: in a salt it's usually smaller, and in an alloy it also counts how the atoms share the space.", "Our own script averages the atoms' charges, and gives any maximum of the density on a bond between two like atoms of a non-metal or metalloid to those atoms.", "Electrons between the atoms, as in an electride, count as an atom's unless the density has a maximum there."], "caution": "The crystal's structure or ground state is in some doubt; see the notes after the results.", "structure": {"cell": {"a": 6.842, "c": 17.102}, "sites": [["Ni", "9d", 0.5, 0, 0.5], ["Pd", "3a", 0, 0, 0], ["Pd", "6c", 0, 0, 0.3727], ["S", "6c", 0, 0, 0.2361], ["S", "18h", 0.1519, 0.8481, 0.0918]], "relaxed_in": "r²SCAN", "starting_structure": "a calculated one from the Alexandria database"}, "values": {"mean_charges_e": {"Ni": 0.73, "Pd": 0.4, "S": -0.42}, "charges_of_unlike_sites_e": {"Pd1": 0.55, "Pd2": 0.32, "S1": -0.46, "S2": -0.41}, "mean_basin_volumes_Å3": {"Ni": 9.4, "Pd": 17.6, "S": 18.7}}, "ground_state": {"method": "r²SCAN", "program": "our DFT code", "energy_above_hull_meV_per_atom": 69, "magnetic_order": "ferromagnetic", "kind_of_order_is_decided_in_this_method": false}, "notes_on_the_results": {"notes": ["The remaining notes are on the crystal's structure and ground state.", "The magnetic order is undecided, since the lowest states are too close to rank with confidence. DFT often gives a metal weak moments that the real one lacks, so this one's may not be real."]}, "run_times": {"this_property": ["Our DFT code, r²SCAN single point with Bader charges (14 atoms, 8×8×8 k-mesh, spin-polarised): 49 s on 16 vCPUs (AMD EPYC)."]}}